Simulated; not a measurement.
{"formula": "Mg4IrPdSi2", "space_group": "P-6m2", "property": "thermal expansion", "method": {"name": "the quasi-harmonic approximation to first order (Grüneisen's relation), by finite displacements in r²SCAN", "program": "The DFT code for the forces and stresses, with our own scripts for the phonons and their sums", "known_error": "In our test of r²SCAN on 24 metals, mostly elements, the mean coefficient near 300 K was typically 10% from the measured one, and nine in ten were within 27%, while along an axis r²SCAN and PBEsol differed by up to 7 × 10⁻⁶/K in seven metals, and by 17 in a layered one."}, "notes": ["The phonons are frozen waves at 2 special wavevectors, in supercells of up to 32 atoms, with the crystal pulled and pushed by up to 0.8%.", "The modes and the stiffness are kept as at 0 K, so above 300 K a real crystal's coefficient usually rises further than these do.", "The full quasi-harmonic approximation, which lets the crystal soften as it swells, is no surer than the first order. Here it takes each frequency as a straight line in the strain, which raised its value by 1 to 8% in our test on seven cubic crystals.", "In our test, a finer set of wavevectors typically moved the Grüneisen parameter of a group of modes by under 0.1, but by up to 0.4, and its mean frequency by up to 6%.", "In a metal the axes are much less sure than their mean.", "Left out are defects, melting and other changes of phase, and any anharmonicity beyond the modes' shift with strain.", "The electrons are smeared by 0.25 eV, which weakens any anomaly that comes from the Fermi surface.", "A mean coefficient is over the directions, and at one temperature unless a range is named. The bulk moduli are Reuss's bound. Those at 0 and 300 K are the static lattice's at those temperatures' volumes, so they have only the softening that comes from swelling. The modes are grouped by frequency, and their Grüneisen parameters are weighted by heat capacity. Those, the thermal pressures and any compliances are at the volume of 0 K with zero-point motion, and the mean coefficient is the thermal pressure over three times the modulus there.", "The values leave out spin–orbit coupling."], "caution": "Some of these results are doubtful; see the notes after them.", "values": {"mean_linear_expansion_at_300_K_1e-6_per_K": 11.5, "expansion_by_axis_at_300_K_1e-6_per_K": {"a": 9.6, "b": 9.6, "c": 15.5}, "thermal_pressure_by_axis_at_300_K_MPa_per_K": {"a": 3.8, "b": 3.8, "c": 2.9}, "compliances_at_0_K_per_TPa": {"S11 + S12": 3.14, "S13": -0.83, "S33": 7.55}, "mean_linear_expansion_by_temperature_1e-6_per_K": {"100 K": 6.5, "200 K": 10.3, "300 K": 11.5, "400 K": 12.1, "500 K": 12.3, "700 K": 12.6, "1000 K": 12.7, "1300 K": null}, "mean_linear_expansion_from_300_to_1000_K_1e-6_per_K": 12.4, "fully_quasi_harmonic_expansion_at_300_K_1e-6_per_K": 12.2, "mean_gruneisen_parameter_at_300_K": 1.49, "mean_frequency_by_third_of_the_modes_cm-1": {"lowest": 116, "middle": 219, "highest": 331}, "gruneisen_parameter_by_third_of_the_modes": {"lowest": 1.6, "middle": 1.4, "highest": 1.4}, "part_of_mean_expansion_by_third_of_the_modes_1e-6_per_K": {"lowest": 4.5, "middle": 3.8, "highest": 3.3}, "thermal_pressure_at_300_K_MPa_per_K": 3.3, "zero_point_swelling_percent_of_volume": 0.59, "volume_at_300_K_Å3_per_atom": 17.03, "density_at_300_K_g_per_cm3": 5.51, "static_bulk_modulus_GPa": 97, "bulk_modulus_at_0_K_GPa": 95, "bulk_modulus_at_300_K_GPa": 92, "heat_capacity_at_constant_pressure_at_300_K_J_per_K_mol_atoms": 22.9, "specific_heat_at_300_K_J_per_g_K": 0.405, "electrons_part_of_heat_capacity_J_per_K_mol_atoms": 0.1}, "structure": {"cell": {"a": 4.23, "c": 8.683}, "sites": [["Mg", "2g", 0, 0, 0.3328], ["Mg", "2h", "1/3", "2/3", 0.161], ["Ir", "1a", 0, 0, 0], ["Pd", "1d", "1/3", "2/3", 0.5], ["Si", "1e", "2/3", "1/3", 0], ["Si", "1f", "2/3", "1/3", 0.5]], "relaxed_in": "r²SCAN", "starting_structure": "a calculated one from the Open Quantum Materials Database"}, "ground_state": {"method": "r²SCAN", "program": "dft", "energy_above_hull_meV_per_atom": 5, "magnetic_order": "none"}, "notes_on_the_results": {"notes": ["The wavevectors were chosen by the learned potentials PET-OMAD and PET-MAD, which give 12.1 and 10.1 × 10⁻⁶/K for the mean coefficient, on structures that the potentials relaxed and DFT didn't. To judge by them, this set may miss the mean coefficient by 0.3 × 10⁻⁶/K, and an axis by 0.8. In our tests such a set typically missed a denser one's mean coefficient by 1%, and one time in ten by 4%, and an axis by three times as much.", "By 1300 K its length along an axis has changed by over 1.7%, beyond which this first-order theory isn't trusted. At face value, and if the crystal stays solid, its mean coefficient is 12.8 × 10⁻⁶/K at 1300 K, which isn't counted as a result.", "No mode at these wavevectors has a negative Grüneisen parameter.", "In DFT the crystal passes our test of stability at the wavevectors that give these numbers, near the volume that zero-point motion gives it. It is stable throughout the zone in the learned potentials PET-OMAD, PET-MAD and PET-OMat, on structures that the potentials relaxed and DFT didn't.", "A separate calculation of its harmonic spectrum, by frozen waves, found no imaginary mode at its own wavevectors."]}, "run_times": {"this_property": ["The learned potential PET-OMAD, relaxation, and quasi-harmonic phonons in supercells (8-atom unit cell): 2.8 min on 4 vCPUs (AMD EPYC).", "The learned potential PET-MAD, relaxation, and quasi-harmonic phonons in supercells (8-atom unit cell): 3.6 min on 4 vCPUs (AMD EPYC).", "The learned potential PET-OMat, relaxation, and quasi-harmonic phonons in supercells (8-atom unit cell): 2.8 min on 4 vCPUs (AMD EPYC).", "r²SCAN single point, 14 runs (8 atoms, 864 k-points): 9 to 56 s each on 4 vCPUs, summing to 7.3 min.", "r²SCAN single point, 48 runs (32 atoms): from 25 s (56 k-points) to 1.8 min (64 k-points) on 16 vCPUs, summing to 38 min.", "Together these used 11 vCPU-hours."]}}